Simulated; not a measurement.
{"material": "amorphous SiO₂/largely crystalline HfO₂ with an oxide layer of 75% Zr and 25% Dy", "family": "dipole layers between amorphous silica and largely crystalline hafnia", "design": {"dopant": "Dy", "codopant": "Zr", "share": 75}, "added_cations_1e14_per_cm2": {"Dy": 1.81, "Zr": 5.44}, "method": "Learned potentials made this structure. NEP89 quenched the two films, and PET-MAD relaxed them, and then, with every mass set to 25 u, melted the middle of the stack at 5000 K, held it at 3200 K for 4.5 ps, cooled it to 1400 K in 9 ps and then to 100 K, and relaxed it. r²SCAN in our DFT code at 500 eV (PAW, Γ point, dipole correction) then relaxed it for up to 12 steps, towards 0.12 eV/Å. Atoms tagged 0 stayed where the potentials put them, and those tagged 2 moved as one body. The undoped stacks' and crystalline oxides' values were calculated beforehand in our DFT code, with the same PAW files. A threshold shift is the vacuum step of a blank, which is the same stack with a layer of HfO₂, less this stack's. The learned potential is poor for open 4f shells, so it melted Y in place of Dy, and only the DFT relaxation tells the two apart. There Dy is trivalent, with its 4f electrons held in the core, so their levels are left out of the gap.", "check_against_measurements": "This method missed its check: for six elements, differences between mean shifts were 0.32 V off, where 0.25 was allowed and predicting no change gives 0.44. That supports a large change's direction, and not its size. The other quantities are unchecked. Measured with Dy alone, in other stacks: about −0.25 V from a 1 nm cap, of which an unknown share reached the interface (Van Elshocht et al., Journal of Vacuum Science and Technology B 27, 209, 2009). No measured shift was compared for Zr.", "limits": "There is no silicon channel, gate metal or fixed charge, and the layer was put at the interface by hand. The potentials have no explicit long-range electrostatics. PET-MAD's energies favour large dipoles more than r²SCAN's do, so it probably exaggerates differences between layers. The slab's free faces can set its gap. The melt's height is fixed by an assumed volume for each oxide, which the added thickness mostly repeats.", "note": "This is one small glass. Its step scatters from glass to glass by 0.6 to 1.2 V, depending on the layer, so only the mean of many is a prediction. A state's shares are as our DFT code divides it among the atoms, and another division would give other shares.", "caution": "Some of these results are doubtful; see the notes after them.", "zero_of_the_shifts": "The blank only adds HfO₂ to HfO₂, which should shift nothing, yet its vacuum step lies 0.26 ± 0.05 V from that of the stack with no layer, for an unknown cause. So the zero of these shifts is unsure by about that much, and those from the blank were mostly more negative than the measured ones. This layer's mean shift is negative from the blank and positive from the stack with no layer, so the calculation doesn't show which way it moves a threshold.", "threshold_shift_of_all_cells_V": {"mean": -0.199, "standard_error": 0.063, "cells": 128, "mean_from_the_stack_with_no_layer": 0.065}, "r2SCAN": {"vacuum_step_hafnia_less_silica_eV": -1.776, "slab_gap_eV": 4.131, "highest_filled_state_shares": {"O": 0.95, "Si": 0.04, "Hf": 0.0, "Zr": 0.0, "Dy": 0.01}, "lowest_empty_state_shares": {"O": 0.39, "Si": 0.0, "Hf": 0.58, "Zr": 0.03, "Dy": 0.0}, "threshold_shift_V": 0.499, "largest_force_left_eV_per_angstrom": 0.111, "dopants": {"Dy": {"effective_coordination_number": 4.7, "oxygen_bond_angstrom": 2.228, "share_of_its_oxygens_on_Si": 0.6, "share_of_its_oxygens_on_Hf": 0.3}, "Zr": {"effective_coordination_number": 5.29, "oxygen_bond_angstrom": 2.098, "share_of_its_oxygens_on_Si": 0.27, "share_of_its_oxygens_on_Hf": 0.65}}, "Si_O_Si_bridges": 41, "oxygens_on_one_Si": 14, "O_O_bonds": 0}, "structure_from_the_learned_potentials": {"cell_angstrom": [10.5, 10.5, 29.0], "elements": "O O O O O O Si O Si Si Si O O O O O Si Si Si O O O O O O Si Si Si O O O Si O O O O Si O O O O Si O O O O Si Si O O Si Si O O Si O O O O O Si Si Si Si O O O Si O O O Si O O Hf O O Hf Hf Hf O O O Hf O O O O Hf O O O Hf O O Hf O O O O Hf O Hf O O Hf O O O O O O Hf Hf Hf O Hf Hf O O O Hf Hf O Hf O O O Hf O Hf O O O O O O O O Hf Hf O O Hf O O O O O Zr Zr Zr O O O Dy O O O Dy Zr Zr O O O O Zr", "tags": "01000110010010111010110110011101111010000110111101110000110000011010101022221112112112212212212122211122122221112211111112221112121121212122221111111111111111111111111", "positions_angstrom": [[2.609, 7.785, 8.123], [5.311, 7.559, 12.58], [5.663, 5.964, 8.34], [4.306, 8.141, 6.175], [8.296, 1.01, 6.012], [9.673, 10.49, 10.621], [2.569, 1.17, 13.586], [8.242, 5.737, 7.335], [5.286, 4.387, 8.274], [1.007, 5.739, 16.653], [10.488, 8.053, 6.289], [6.395, 3.799, 7.265], [3.255, 6.37, 11.199], [2.153, 3.563, 5.555], [5.153, 3.801, 9.763], [1.588, 4.66, 9.966], [1.706, 5.965, 10.968], [8.825, 5.439, 5.849], [1.271, 8.229, 8.951], [3.838, 4.085, 7.612], [4.782, 1.006, 10.031], [1.066, 7.32, 10.274], [0.274, 1.742, 5.845], [1.746, 5.014, 17.882], [6.477, 3.322, 14.9], [6.728, 1.001, 6.342], [0.624, 3.317, 6.089], [4.704, 1.139, 11.64], [7.806, 6.523, 9.64], [1.265, 9.848, 9.292], [6.477, 1.127, 7.97], [5.811, 0.19, 9.11], [4.397, 2.213, 19.344], [8.249, 9.493, 12.491], [5.496, 2.531, 12.073], [6.797, 8.0, 7.359], [0.454, 3.708, 9.279], [1.538, 8.068, 5.771], [9.853, 0.628, 8.04], [2.889, 5.972, 6.1], [6.051, 10.086, 5.918], [3.505, 6.926, 15.286], [0.601, 2.11, 9.736], [4.785, 4.361, 5.195], [3.14, 1.253, 12.088], [9.546, 4.402, 9.766], [5.753, 3.921, 11.252], [0.151, 0.556, 9.435], [9.567, 6.902, 5.551], [0.998, 5.649, 12.376], [8.118, 10.494, 11.162], [8.424, 5.308, 10.551], [9.976, 4.324, 5.519], [4.895, 9.647, 8.24], [7.15, 6.618, 8.152], [6.222, 2.207, 5.358], [5.971, 3.676, 17.442], [3.966, 8.506, 15.349], [7.487, 4.775, 5.086], [0.604, 3.731, 7.644], [3.409, 4.463, 6.078], [5.507, 8.925, 6.921], [6.265, 3.812, 5.644], [4.294, 6.361, 12.447], [5.368, 10.419, 12.357], [0.049, 7.833, 7.941], [3.744, 1.061, 14.755], [2.859, 7.511, 6.54], [7.329, 4.201, 11.056], [9.984, 9.557, 5.94], [6.681, 0.771, 14.634], [9.77, 0.587, 6.433], [8.892, 3.643, 21.9], [1.899, 8.894, 21.907], [7.142, 10.307, 22.385], [3.642, 1.248, 23.914], [3.309, 7.544, 20.013], [0.092, 2.671, 14.996], [2.767, 0.971, 18.961], [5.394, 2.395, 23.488], [5.438, 6.173, 18.909], [6.746, 0.872, 17.316], [3.647, 8.939, 23.865], [9.055, 0.654, 16.981], [7.396, 4.833, 20.23], [1.895, 6.172, 22.097], [7.145, 6.498, 23.909], [2.016, 6.867, 15.994], [7.144, 5.057, 22.384], [1.894, 3.644, 21.903], [3.662, 4.703, 20.254], [5.397, 3.641, 21.901], [3.643, 10.307, 22.389], [8.857, 9.152, 17.762], [8.894, 8.892, 21.903], [8.867, 6.113, 19.184], [0.145, 6.498, 23.912], [5.392, 0.92, 22.1], [7.144, 1.249, 23.91], [9.575, 1.17, 13.834], [1.799, 4.22, 19.684], [7.644, 7.574, 19.862], [8.893, 2.395, 23.485], [3.645, 3.69, 23.859], [1.947, 9.686, 18.191], [1.896, 7.643, 23.489], [1.894, 0.922, 22.099], [0.143, 1.25, 23.912], [3.646, 6.496, 23.91], [5.443, 8.891, 18.424], [7.641, 6.357, 17.452], [3.99, 0.79, 17.317], [0.144, 10.309, 22.388], [3.644, 5.057, 22.383], [8.891, 9.263, 19.753], [10.332, 7.562, 19.683], [5.789, 0.67, 19.058], [5.857, 7.322, 17.166], [8.81, 4.142, 18.207], [10.018, 7.656, 14.244], [8.87, 6.035, 11.908], [5.395, 7.644, 23.485], [1.894, 2.395, 23.487], [0.143, 8.94, 23.863], [5.251, 7.782, 20.067], [3.739, 10.309, 20.242], [6.858, 2.34, 19.765], [8.894, 0.919, 22.097], [1.6, 8.535, 19.828], [5.392, 8.892, 21.9], [8.856, 7.663, 16.033], [7.1, 10.193, 20.266], [5.395, 6.169, 22.095], [0.238, 10.044, 20.33], [7.141, 8.94, 23.86], [9.245, 3.671, 13.685], [7.144, 3.691, 23.861], [8.395, 5.792, 15.134], [0.141, 3.691, 23.858], [0.144, 5.059, 22.385], [8.895, 7.644, 23.488], [8.895, 6.171, 22.098], [10.417, 4.82, 20.222], [8.719, 2.964, 19.81], [7.05, 10.067, 10.002], [1.598, 10.316, 13.876], [10.21, 6.563, 17.227], [1.439, 2.386, 19.256], [0.517, 4.682, 15.493], [7.764, 2.197, 13.548], [5.524, 1.775, 15.887], [9.87, 5.66, 13.531], [9.16, 1.2, 18.9], [9.26, 9.674, 15.426], [7.828, 1.471, 11.71], [2.558, 10.044, 16.048], [6.922, 8.185, 15.686], [5.121, 4.991, 12.238], [0.472, 1.158, 16.367], [6.165, 9.081, 13.709], [5.506, 4.039, 19.448], [7.662, 4.302, 16.388], [8.707, 2.513, 16.072], [4.611, 6.168, 16.192], [1.706, 2.474, 13.914], [3.409, 6.274, 13.827], [10.026, 9.703, 13.633]]}, "structure_after_r2SCAN": {"cell_angstrom": [10.5, 10.5, 29.0], "elements": "O O O O O O Si O Si Si Si O O O O O Si Si Si O O O O O O Si Si Si O O O Si O O O O Si O O O O Si O O O O Si Si O O Si Si O O Si O O O O O Si Si Si Si O O O Si O O O Si O O Hf O O Hf Hf Hf O O O Hf O O O O Hf O O O Hf O O Hf O O O O Hf O Hf O O Hf O O O O O O Hf Hf Hf O Hf Hf O O O Hf Hf O Hf O O O Hf O Hf O O O O O O O O Hf Hf O O Hf O O O O O Zr Zr Zr O O O Dy O O O Dy Zr Zr O O O O Zr", "tags": "01000110010010111010110110011101111010000110111101110000110000011010101022221112112112212212212122211122122221112211111112221112121121212122221111111111111111111111111", "positions_angstrom": [[2.609, 7.785, 8.123], [5.499, 7.538, 12.372], [5.663, 5.964, 8.34], [4.306, 8.141, 6.175], [8.296, 1.01, 6.012], [9.749, 10.482, 10.592], [2.618, 1.312, 13.464], [8.242, 5.737, 7.335], [5.286, 4.387, 8.274], [1.095, 5.877, 16.494], [10.488, 8.053, 6.289], [6.395, 3.799, 7.265], [3.336, 6.434, 11.034], [2.153, 3.563, 5.555], [5.244, 3.806, 9.767], [1.594, 4.7, 9.908], [1.779, 6.004, 10.898], [8.825, 5.439, 5.849], [1.278, 8.247, 8.934], [3.838, 4.085, 7.612], [4.842, 1.049, 9.992], [1.083, 7.356, 10.264], [0.274, 1.742, 5.845], [1.86, 5.143, 17.695], [6.585, 3.445, 14.712], [6.728, 1.001, 6.342], [0.624, 3.317, 6.089], [4.728, 1.181, 11.592], [7.788, 6.493, 9.641], [1.314, 9.87, 9.244], [6.477, 1.127, 7.97], [5.833, 0.175, 9.094], [4.487, 2.382, 19.122], [8.288, 9.542, 12.394], [5.58, 2.528, 12.065], [6.797, 8.0, 7.359], [0.465, 3.715, 9.271], [1.538, 8.068, 5.771], [9.853, 0.628, 8.04], [2.889, 5.972, 6.1], [6.051, 10.086, 5.918], [3.589, 7.037, 15.148], [0.64, 2.122, 9.726], [4.785, 4.361, 5.195], [3.158, 1.396, 11.954], [9.532, 4.358, 9.768], [5.776, 3.948, 11.275], [0.205, 0.574, 9.4], [9.567, 6.902, 5.551], [1.148, 5.671, 12.332], [8.17, 10.512, 11.057], [8.461, 5.32, 10.554], [9.976, 4.324, 5.519], [4.895, 9.647, 8.24], [7.15, 6.618, 8.152], [6.222, 2.207, 5.358], [6.079, 3.839, 17.262], [4.137, 8.588, 15.292], [7.487, 4.775, 5.086], [0.604, 3.731, 7.644], [3.409, 4.463, 6.078], [5.507, 8.925, 6.921], [6.265, 3.812, 5.644], [4.364, 6.439, 12.294], [5.271, 10.41, 12.316], [0.049, 7.833, 7.941], [3.813, 1.202, 14.605], [2.859, 7.511, 6.54], [7.366, 4.267, 11.216], [9.984, 9.557, 5.94], [6.767, 0.9, 14.408], [9.77, 0.587, 6.433], [9.011, 3.797, 21.697], [2.018, 9.048, 21.704], [7.262, 10.461, 22.182], [3.762, 1.402, 23.711], [3.435, 7.718, 19.837], [0.157, 2.799, 14.842], [2.876, 1.119, 18.759], [5.513, 2.548, 23.285], [5.54, 6.322, 18.723], [6.847, 1.01, 17.118], [3.767, 9.093, 23.662], [9.113, 0.793, 16.791], [7.52, 4.979, 20.026], [2.014, 6.326, 21.894], [7.264, 6.652, 23.706], [2.096, 7.017, 15.842], [7.263, 5.211, 22.181], [2.014, 3.798, 21.7], [3.771, 4.86, 20.063], [5.516, 3.795, 21.698], [3.763, 10.46, 22.185], [9.001, 9.271, 17.575], [9.013, 9.046, 21.7], [8.977, 6.263, 18.984], [0.265, 6.652, 23.708], [5.512, 1.074, 21.896], [7.264, 1.403, 23.707], [9.657, 1.306, 13.631], [1.913, 4.358, 19.495], [7.766, 7.728, 19.672], [9.012, 2.549, 23.282], [3.765, 3.843, 23.656], [2.07, 9.822, 18.001], [2.015, 7.797, 23.286], [2.014, 1.075, 21.896], [0.263, 1.403, 23.709], [3.765, 6.65, 23.707], [5.553, 9.015, 18.215], [7.715, 6.509, 17.277], [4.118, 0.9, 17.139], [0.263, 10.462, 22.185], [3.764, 5.211, 22.18], [9.006, 9.422, 19.557], [10.45, 7.71, 19.502], [5.887, 0.828, 18.86], [5.899, 7.434, 16.958], [8.924, 4.274, 17.999], [10.127, 7.808, 14.124], [9.019, 6.132, 11.807], [5.514, 7.798, 23.282], [2.014, 2.548, 23.284], [0.263, 9.094, 23.66], [5.384, 7.936, 19.867], [3.867, 10.49, 20.041], [6.955, 2.493, 19.563], [9.013, 1.072, 21.894], [1.712, 8.674, 19.635], [5.512, 9.046, 21.697], [8.933, 7.822, 15.887], [7.199, 10.334, 20.06], [5.514, 6.323, 21.892], [0.368, 10.203, 20.128], [7.261, 9.094, 23.657], [9.341, 3.806, 13.533], [7.264, 3.845, 23.658], [8.481, 5.938, 14.973], [0.26, 3.845, 23.655], [0.263, 5.213, 22.182], [9.014, 7.798, 23.285], [9.014, 6.325, 21.894], [10.533, 4.962, 20.022], [8.821, 3.114, 19.608], [7.083, 10.024, 9.946], [1.68, 10.448, 13.767], [10.294, 6.685, 17.068], [1.544, 2.532, 19.064], [0.604, 4.816, 15.341], [7.848, 2.348, 13.328], [5.629, 1.889, 15.661], [10.0, 5.79, 13.444], [9.231, 1.328, 18.716], [9.247, 9.834, 15.232], [7.862, 1.507, 11.521], [2.703, 10.14, 15.891], [7.001, 8.294, 15.514], [5.027, 4.961, 12.236], [0.525, 1.285, 16.193], [6.309, 9.098, 13.521], [5.606, 4.188, 19.248], [7.752, 4.445, 16.204], [8.776, 2.636, 15.88], [4.681, 6.206, 15.996], [1.778, 2.628, 13.779], [3.443, 6.528, 13.647], [10.106, 9.84, 13.482]]}, "notes_on_the_results": {"known_limit": "Where our DFT code holds a lanthanide's 4f shell in the core, it uses pslibrary's PAW files with an added f projector. That projector was set by agreement with VASP, so a repeat in VASP isn't wholly independent. "}, "run_times": ["melt and quench of 2 cells with the learned potential PET-MAD, 64 runs (167 atoms): 2,020 to 5,222 s each on 4 vCPUs (AMD EPYC, Intel Xeon).", "r²SCAN relaxation in our DFT code, 128 runs (167 atoms): 122 to 805 s each on 16 vCPUs (AMD EPYC, Intel Xeon).", "HSE06 single point in our DFT code, 4 runs (167 atoms): 458 to 646 s each on 16 vCPUs (AMD EPYC)."]}